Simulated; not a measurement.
{"material": "P6₃/mmc V₂AlC(0001) on Fm-3m Ag(111)", "family": "joints between two conductors", "design": {"substrate": "Ag", "film": "V2AlC", "fit": 1}, "method": "One abrupt interface between two stoichiometric slabs in vacuum, at 0 K, with the film strained to the substrate. Indices are on the axes of each space group's standard setting. Each crystal was relaxed beforehand in r²SCAN+rVV10 in VASP. The learned potential PET-MAD ranked its faces and endings, and with D3 chose the arrangement, and but for magnetic metals and some other magnets set the film's thinning and inner displacements and each slab's far face, which DFT holds as they are. r²SCAN+rVV10 in our DFT code (PAW, 480 eV, dipole correction) relaxed up to 6 Å on each side of the interface, and the same atoms of each slab alone, for up to three pairs of endings. The values are those of the pair with the highest work of separation less the cost of its two cuts, which is the potential's less what the bare slabs gain in DFT.", "check_against_measurements": {"summary": "The works were compared with published values for 30 pairs. The 6 pairs of solid elements, whose values rest on estimated surface energies, were 0.27 J/m² off (root mean square), but the 24 of a metal on a carbide, nitride or boride, mostly measured as liquid drops and then raised by 28% (the median by which the solid metals' calculated surface energies exceed their liquids' measured surface tensions), were 1.3 J/m² too high on average, and their differences hardly beat predicting none (1.15 against 1.26 J/m²). The work functions of 41 faces, nearly all of elements, were 0.31 eV off, and 0.11 eV too low on average. Works between other compounds, and the distance, are unchecked. About a fifth of the library was added after this comparison: most of its magnets, ordered alloys and semimetals, every crystal of over 24 atoms, and those with Pr, Nd or a noble gas.", "properties": {"work of separation": {"bar": "missed, with an error in a change of 1.18 J/m², against a bar of 0.45 and 1.44 for predicting no change", "least_change_taken_as_resolved": "1.45 J/m²"}, "contact potential": {"bar": "missed, with an error in a change of 0.41 eV, against a bar of 0.30 and 0.82 for predicting no change", "least_change_taken_as_resolved": "0.45 eV"}}}, "warnings": ["Nothing tests how far the two crystals would react in time, or whether this interface could be grown. Other faces, endings or oxygen contents can give very different values."], "substrate": {"formula": "Ag", "space_group": "Fm-3m", "lattice_lengths_A": [4.083, 4.083, 4.083], "face": "(111)", "cells_in_the_ending": 1, "outer_planes_before_relaxing": "Ag, Ag at 2.4 Å", "bare_work_function_eV": 4.47}, "film": {"formula": "V2AlC", "space_group": "P6_3/mmc", "lattice_lengths_A": [2.88, 2.88, 13.097], "face": "(0001)", "cells_in_the_ending": 1, "outer_planes_before_relaxing": "V, C at 1.1 Å, V at 2.3 Å", "on_the_relaxed_bare_face": "each element's outermost atom lies at a depth of 0.0 Å for V, 1.0 Å for C and 4.4 Å for Al", "note": "The lattice lengths are the unstrained crystal's, and the bare levels the strained film's.", "bare_work_function_eV": 4.89}, "fit": "1 cell of V₂AlC(0001) on 1 of Ag(111), with [1-210] along [10-1], in 7.2 Å² and 13 atoms; the film is strained by +0.2% and +0.2% in the plane and −0.1% along its normal", "values": {"work_of_separation_J_per_m2": 3.56, "shortest_distance_across_A": 2.83, "contact_potential_eV": 0.42}, "standard_errors": {}, "definitions": {"work_of_separation_J_per_m2": "The energy to part the interface into two relaxed slabs, with the film still strained.", "shortest_distance_across_A": "The shortest distance between an atom of the substrate and one of the film.", "contact_potential_eV": "The film's work function less the substrate's, on the bare faces that join."}, "search": ["the learned potential PET-MAD, with D3's dispersion, relaxed 32 placings of 2 pairs of endings, and has a work of separation of 4.11 J/m² for this one", "V₂AlC ends, before relaxing and in one cell of its face, in V, C at 1.1 Å, V at 2.3 Å"], "other_endings": ["in the same DFT with V₂AlC ending in Al, V at 2.1 Å, which ranks 0.59 J/m² behind: contact potential −0.23 eV and work of separation 2.92 J/m², with a bare work function of 4.24 eV for V₂AlC and Al–Ag nearest across (its joined cell's furthest atom, of Al, moved 0.05 Å)"], "bonding": "shortest distance across 2.83 Å (V–Ag, the film's atom first); contacts within 1.17 times their covalent radii and 0.7 Å of both atoms' shortest: V–Ag 41.6 per nm² at 2.83–2.85 Å", "structure": {"cell_A": [[2.887, 0.0, 0.0], [-1.443, 2.5, 0.0], [0.0, 0.0, 35.84]], "symbols": "Ag Ag Ag Ag Ag Al V C V Al V C V", "substrate_atoms": 5, "positions_from_the_learned_potential_A": [[0.0, 1.67, 6.58], [1.44, 2.5, 8.94], [1.44, 0.83, 11.29], [0.0, 1.67, 13.64], [1.44, 2.5, 16.0], [2.88, 0.01, 29.26], [1.43, 0.84, 27.05], [-0.01, 1.68, 25.93], [2.88, 0.01, 24.8], [1.44, 0.84, 22.66], [2.88, 0.01, 20.51], [-0.01, 1.67, 19.38], [1.44, 0.84, 18.29]], "relaxed_positions_A": [[0.0, 1.67, 6.58], [1.44, 2.5, 8.94], [1.44, 0.83, 11.29], [0.0, 1.67, 13.63], [1.45, 2.5, 16.0], [2.88, 0.01, 29.26], [1.44, 0.84, 27.05], [-0.01, 1.67, 25.93], [2.88, 0.01, 24.8], [1.44, 0.84, 22.66], [2.89, 0.0, 20.49], [-0.0, 1.67, 19.37], [1.43, 0.84, 18.29]], "largest_force_eV_per_A": 0.022}, "run_times": ["structure search with the learned potential PET-MAD and D3 (13 atoms): 66 s on 16 vCPUs (AMD EPYC).", "r²SCAN+rVV10 relaxation of a slab in our DFT code, 5 runs (5 to 13 atoms): 10 to 104 s each on 16 vCPUs (AMD EPYC, Intel Xeon).", "r²SCAN+rVV10 single point of a slab in our DFT code, 5 runs (5 to 13 atoms): 6 to 23 s each on 16 vCPUs (AMD EPYC, Intel Xeon)."]}